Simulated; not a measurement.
{"formula": "Mn(SO4)(OH)·2H2O", "space_group": "P2_1/c", "property": "band gap and magnetic moments under pressure", "method": {"name": "r²SCAN+U+rVV10 (U = 1.7 eV on Mn), from cells of slightly less and more volume with the shape and atoms relaxed, at 0 K", "program": "dft", "known_error": "In our tests of r²SCAN on nine mostly stiff crystals without moments, the gap's dE/d ln V was on average 1.0 eV from the measured one and its dE/dP 7 meV per GPa, though a soft crystal's error per GPa can be many times that, and those tests say nothing of a magnet's slopes."}, "notes": ["Its molecules, chains or layers are only weakly bound to one another, so the modulus, and any slope per GPa, is rough.", "The remaining notes are on the crystal's structure and ground state.", "In our tests on oxides, the gap in r²SCAN with a U missed measured ones by 0.5 eV on average, and was about as often too wide as too narrow.", "r²SCAN+U+rVV10 can choose the wrong magnetic order, or give one to a crystal that really has none."], "caution": "The crystal's structure or ground state is in some doubt; see the notes after the results.", "values": {"gap_slope_with_pressure_meV_per_GPa": 67.2, "gap_slope_with_log_volume_eV": -3.17, "least_direct_gap_slope_with_log_volume_eV": -3.18, "log_moment_slope_with_log_volume": 0.09, "hydrostatic_bulk_modulus_GPa": 47.2}, "structure": {"cell": {"a": 7.131, "b": 7.17, "c": 11.356, "beta": 119.28}, "sites": [["Mn", "2a", 0, 0, 0], ["Mn", "2c", 0, 0, 0.5], ["H", "4e", -0.0034, 0.0105, 0.2237], ["H", "4e", 0.2884, 0.1243, 0.7789], ["H", "4e", 0.2619, 0.7489, 0.0399], ["H", "4e", 0.2851, 0.5922, 0.2626], ["H", "4e", 0.2363, 0.5393, 0.7587], ["S", "4e", 0.3994, 0.2338, 0.5213], ["O", "4e", 0.1134, 0.7504, 0.0257], ["O", "4e", 0.1067, 0.0322, 0.1959], ["O", "4e", 0.1948, 0.02, 0.7266], ["O", "4e", 0.2368, 0.0778, 0.4774], ["O", "4e", 0.293, 0.0894, 0.0203], ["O", "4e", 0.4252, 0.6993, 0.841], ["O", "4e", 0.4728, 0.2613, 0.9215]], "relaxed_in": "r²SCAN+U+rVV10 (U = 1.7 eV on Mn)", "starting_structure": "a calculated one from the Materials Project"}, "ground_state": {"method": "r²SCAN+U+rVV10", "program": "dft", "energy_above_hull_meV_per_atom": 0, "band_gap_eV": 0.95, "magnetic_order": "ferromagnetic", "kind_of_order_is_decided_in_this_method": false}, "notes_on_the_results": {"notes": ["With 2% less and more volume (steps of 0.02 in ln V), and the shape and atoms relaxed, in the same magnetic order, the pressure changes by +1.01 and −0.88 GPa, which is a bulk modulus of 47.2 GPa. Each 1% of volume changes a by 0.34%, b by 0.19% and c by 0.59%, and the angles too.", "The r²SCAN+U+rVV10 gap changes by +64 meV when squeezed and by −63 meV when stretched, so dE/d ln V is −3.17 eV and dE/dP is 67.2 meV per GPa.", "The least direct gap changes by +61 meV when squeezed and by −66 meV when stretched, so its dE/d ln V is −3.18 eV and its dE/dP is 67.4 meV per GPa.", "The integral of the spin density's size, which is 0.30 μB per atom, changes by −0.19% when squeezed and by +0.16% when stretched, so d ln m/d ln V is 0.09. The net moment doesn't change.", "The remaining notes are on the crystal's structure and ground state.", "The magnetic order is undecided, since the lowest states are too close to rank with confidence.", "The gap depends on the order: in r²SCAN+U+rVV10 and on the same k-points, another state, with opposed spins and no net moment, has a gap that is 0.11 eV wider."]}, "run_times": {"this_property": ["r²SCAN+U+rVV10 relaxation in a fixed cell, 9 runs (56 atoms, 90 k-points, spin-polarised): from 49 s (1 step) to 3.4 min (9 steps) on 16 vCPUs (AMD EPYC), summing to 21 min.", "r²SCAN+U+rVV10 single point with band energies, 3 runs (56 atoms, 90 k-points, bands at 45 k-points, spin-polarised): 58 to 67 s each on 16 vCPUs (AMD EPYC), summing to 3.2 min.", "Together these used 6.4 vCPU-hours."]}}